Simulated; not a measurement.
{"formula": "Sc2BrCl3", "space_group": "C2/m", "property": "relaxed structure and formation energy", "method": {"name": "r²SCAN+rVV10", "program": "dft", "known_error": "On layered crystals in our tests, it missed measured formation enthalpies by 0.08 eV per atom and volumes by 1.9% on average. Its competing phases and elements may have used any of our builds. Put on one zero, their energies agreed within 0.13 meV per atom in nine of ten, but about one magnetic run in fifty ended in another state."}, "notes": ["DFT took every step of the relaxation. No distortion of lower symmetry was looked for, except any that an order of spins or orbitals brings, so the crystal may be unstable against one.", "The hull is built from a list of measured and predicted phases of these elements, in the same method. Most of those were relaxed by a learned potential and then loosely by DFT, which in a few left the potential's cell as it was.", "In our tests the cohesive energies of 22 transition metals missed by 0.4 eV per atom on average, and a compound carries its elements' errors in proportion.", "A label such as Sc1 counts that element's sites, in the structure's order.", "The formation energy is relative to hcp Sc (ferromagnetic in r²SCAN+rVV10, unlike the real metal; the moments lower that metal by about 40 meV per Sc atom), solid Br₂ and Cl₂ molecules.", "Our list of phases has no other structure of this formula, so none was compared.", "Its gap is called direct or indirect in the zone of the magnetic cell, which is twice as large as the crystal's primitive cell and folds its bands.", "Without a U, the gap in r²SCAN+rVV10 of a compound with moments on an open d shell can be several times too narrow.", "r²SCAN+rVV10 can choose the wrong magnetic order, or give one to a crystal that really has none."], "caution": "Some of these results are doubtful; see the notes after them.", "structure": {"cell": {"a": 14.192, "b": 3.593, "c": 12.468, "beta": 116.68}, "sites": [["Sc", "4i", 0.2504, 0, 0.3949], ["Sc", "4i", 0.2534, 0, 0.8953], ["Br", "4i", 0.3762, 0, 0.7712], ["Cl", "4i", 0.114, 0, 0.9725], ["Cl", "4i", 0.1141, 0, 0.4789], ["Cl", "4i", 0.3554, 0, 0.2621]], "relaxed_in": "r²SCAN+rVV10", "before_relaxation": {"source": "a calculated one from the Alexandria database", "space_group": "C2/m", "cell": {"a": 15.346, "b": 3.625, "c": 12.505, "beta": 114}, "sites": [["Sc", "4i", 0.2451, 0, 0.3681], ["Sc", "4i", 0.2542, 0, 0.8759], ["Br", "4i", 0.381, 0, 0.7738], ["Cl", "4i", 0.1403, 0, 0.9821], ["Cl", "4i", 0.1447, 0, 0.4932], ["Cl", "4i", 0.3555, 0, 0.2601]]}}, "values": {"formation_energy_eV_per_atom": -2.132, "energy_above_hull_meV_per_atom": 31, "cohesive_energy_eV_per_atom": 4.44, "band_gap_eV": 0.27, "gap_is_direct": false, "least_direct_gap_eV": 0.3, "density_g_per_cm3": 3.23, "volume_Å3_per_atom": 23.67, "magnetic_order": "antiferromagnetic", "kind_of_order_is_decided_in_this_method": true, "net_moment_μB_per_formula_unit": 0.0, "dimensions_of_bonding": 2, "is_polar": false, "nearest_neighbours_Å": {"Sc–Cl": 2.56, "Sc–Br": 2.72}, "neighbours": {"Sc1": "4 Cl (1 at 2.58, 2 at 2.59 and 1 at 2.68 Å), 2 Br at 2.72 Å and 2 Sc at 3.18 Å [ScCl₄Br₂ octahedron, angles 83 to 104°]", "Sc2": "5 Cl (1 at 2.56, 2 at 2.59 and 2 at 2.60 Å), 1 Br at 2.80 Å and 2 Sc at 3.21 Å [ScCl₅Br octahedron, angles 84 to 103°]", "Br": "3 Sc (2 at 2.72 and 1 at 2.80 Å)", "Cl1": "3 Sc (1 at 2.56 and 2 at 2.59 Å)", "Cl2": "3 Sc (1 at 2.58 and 2 at 2.59 Å)", "Cl3": "3 Sc (2 at 2.60 and 1 at 2.68 Å)"}, "lowest_mixture_of_other_formulas": [{"formula": "ScCl2", "space_group": "R3m", "share_of_atoms": 0.75, "formation_energy_eV_per_atom": -2.289, "structure_is_from": "Alexandria"}, {"formula": "ScBr2", "space_group": "R3m", "share_of_atoms": 0.25, "formation_energy_eV_per_atom": -1.782, "structure_is_from": "Alexandria"}], "energy_above_that_mixture_meV_per_atom": 31, "lower_form_from_a_second_start": {"space_group": "C2/m", "cell": {"a": 14.737, "b": 3.595, "c": 12.397, "beta": 119.51}, "sites": [["Sc", "4i", 0.2475, 0, 0.3559], ["Sc", "4i", 0.249, 0, 0.8564], ["Br", "4i", 0.4, 0, 0.7922], ["Cl", "4i", 0.1435, 0, 0.9788], ["Cl", "4i", 0.1426, 0, 0.4814], ["Cl", "4i", 0.384, 0, 0.2832]]}}, "notes_on_the_results": {"notes": ["Through its 2 Br and 4 Cl, Sc1 shares edges with 6 Sc. Through its 1 Br and 5 Cl, Sc2 shares edges with 6 Sc.", "The strongest bonds, judged by their lengths, form layers, and the shortest contact between those is Cl–Cl at 3.51 Å.", "Started from a learned potential's guess instead, DFT relaxes the crystal into another form, with space group C2/m and 23.82 Å³ per atom, which is 9 meV per atom lower, and which the energy above the hull doesn't count. That form is antiferromagnetic, with moments of up to 0.55 μB within atomic spheres.", "Neighbours in that form: Sc1 has 4 Cl (1 at 2.58, 2 at 2.59 and 1 at 2.68 Å), 2 Br at 2.72 Å and 2 Sc at 3.21 Å [ScCl₄Br₂ octahedron, angles 82 to 105°]. Sc2 has 5 Cl (4 at 2.59 and 1 at 2.65 Å), 1 Br at 2.71 Å and 2 Sc at 3.21 Å [ScCl₅Br octahedron, angles 82 to 105°]. Br has 3 Sc (1 at 2.71 and 2 at 2.72 Å). Cl1 has 3 Sc (2 at 2.59 and 1 at 2.65 Å). Cl2 has 3 Sc (2 at 2.59 and 1 at 2.68 Å). Cl3 has 3 Sc (1 at 2.58 and 2 at 2.59 Å).", "In that form the strongest bonds, judged by their lengths, form layers, and the shortest contact between those is Br–Cl at 3.64 Å.", "The other values and the later notes are of the crystal, and not of that form."]}, "run_times": {"relaxation_and_ground_state": ["The learned potential PET-MAD, first guess at the structure, which DFT may not use (12 atoms): 8 s on 4 vCPUs (Intel Xeon).", "r²SCAN+rVV10 single point, 8 runs (12 atoms): from 8 s (48 k-points, light settings) to 26 s (40 k-points, spin-polarised) on 4 vCPUs (Intel Xeon), summing to 1.9 min.", "r²SCAN+rVV10 single point, 36 runs (spin-polarised): from 3 s (12 atoms, 54 k-points, light settings) to 25 s (24 atoms, 40 k-points, light settings) on 16 vCPUs, summing to 5.7 min.", "r²SCAN+rVV10 relaxation, 12 runs: from 7 s (12 atoms, 225 k-points, spin-polarised, 2 steps) to 48 s (12 atoms, 144 k-points, spin-polarised, 10 steps) on 16 vCPUs, summing to 4.3 min.", "r²SCAN+rVV10 single point, 3 runs (12 atoms, 48 k-points, spin-polarised, light settings): 45 to 75 s each on 4 vCPUs (Intel Xeon), summing to 3.2 min.", "r²SCAN+rVV10 single point (24 atoms, 24 k-points, spin-polarised, light settings): 43 s on 16 vCPUs (Intel Xeon).", "r²SCAN+rVV10 single point with band energies, 2 runs (24 atoms, 80 k-points, spin-polarised): 21 s (bands at 30 k-points) and 26 s (bands at 99 k-points) on 16 vCPUs.", "Together these used 3.4 vCPU-hours."]}}